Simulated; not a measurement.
{"formula": "Na3AlBr6", "space_group": "Cmc2_1", "property": "band gap", "method": {"name": "HSE06, without phonons or spin–orbit coupling, but for the values that name the coupling", "program": "dft"}, "caution": "The crystal's structure or ground state is in some doubt; see the notes after the results.", "structure": {"cell": {"a": 11.686, "b": 14.802, "c": 6.959}, "sites": [["Na", "4a", 0, 0.0556, 0], ["Na", "8b", 0.2095, 0.4066, 0.1287], ["Al", "4a", 0, 0.2993, 0.7339], ["Br", "4a", 0, 0.3049, 0.4038], ["Br", "4a", 0, 0.4424, 0.8749], ["Br", "8b", 0.1567, 0.2249, 0.8631], ["Br", "8b", 0.1696, 0.0517, 0.2945]], "relaxed_in": "r²SCAN+rVV10", "starting_structure": "a calculated one from the Alexandria database"}, "values": {"band_gap_eV": 4.35, "gap_type": "direct", "valence_top_at": "Γ", "conduction_bottom_at": "Γ", "least_direct_gap_eV": 4.35, "band_gap_with_spin_orbit_eV": 4.31}, "ground_state": {"method": "r²SCAN+rVV10", "program": "dft", "energy_above_hull_meV_per_atom": 74, "band_gap_eV": 3.76, "magnetic_order": "none"}, "notes_on_the_results": {"notes": ["The gap with spin–orbit coupling is HSE06's, less the 0.04 eV that the coupling takes from the gap in r²SCAN on this structure.", "The remaining notes are on the crystal's structure and ground state.", "The crystal's relaxation moved far from the starting structure."], "on_the_method": {"known_error": "In our tests on ten ionic halides to which it gave 4 to 6 eV, HSE06 was 1.1 to 2.6 eV narrower than the measured band gap."}}, "run_times": {"this_property": ["HSE06 single point with band energies (20 atoms, 8 k-points, bands at 2 k-points): 18 s on 16 vCPUs (Intel Xeon).", "r²SCAN single point, 2 runs (20 atoms): 7 s (16 k-points) and 15 s (72 k-points) on 4 vCPUs (AMD EPYC).", "r²SCAN single point with band energies (20 atoms, 16 k-points, bands at 46 k-points): 20 s on 16 vCPUs (Intel Xeon).", "r²SCAN single point with band energies (20 atoms, 16 k-points, bands at 4 k-points): 7 s on 4 vCPUs (AMD EPYC).", "r²SCAN+SOC single point with band energies (20 atoms, 16 k-points, with a search for the band edges over many further k-points): 95 s on 16 vCPUs (Intel Xeon).", "Together these used 37 vCPU-minutes.", "Of these, the runs added for a study of the band edges with spin–orbit coupling (methods run: r²SCAN, r²SCAN+SOC) used 33 vCPU-minutes.", "A calculation may also rest on runs that weren't added for it."]}}